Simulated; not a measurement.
{"formula": "C10H5F3N4S", "space_group": "P-1", "property": "effective masses", "method": {"name": "r²SCAN+rVV10 without spin–orbit coupling or phonons, as the bare bands' conductivity masses, averaged over each edge's carriers at 300 K", "program": "The DFT code and BoltzTraP2 26.3.1"}, "notes": ["A carrier's mass is the harmonic mean over directions.", "The distance to the next band is the least at one k-point, among the states within 0.1 eV of the edge.", "Coordinates of k are in the reciprocal axes of the conventional cell.", "The remaining notes are on the crystal's structure and ground state.", "In a crystal of molecules, the gap in r²SCAN+rVV10 was typically 35 to 45% narrower than by G₀W₀ in our tests."], "values": {"electron_mass_mₑ": 4.4, "electron_masses_by_direction_mₑ": {"at 21° from [101]": 2.6, "at 3° from [10−1]": 3.9, "at 4° from the normal to the ac plane": 34}, "electron_density_of_states_mass_mₑ": 5.4, "effective_density_of_conduction_states_at_300_K_per_cm3": 3.1e+20, "conduction_bottom_at": "zone-boundary point k = (0, 0.5, −0.5)", "distance_to_the_next_conduction_band_eV": 0.18, "hole_mass_mₑ": 3.8, "hole_masses_by_direction_mₑ": {"at 21° from [011]": 2.1, "at 9° from [1−11]": 5.2, "at 21° from [10−1]": 9.2}, "hole_density_of_states_mass_mₑ": 4.6, "effective_density_of_valence_states_at_300_K_per_cm3": 2.4e+20, "valence_top_at": "zone-boundary point k = (0.5, −0.5, 0.5)", "distance_to_the_next_valence_band_eV": 0.24}, "structure": {"cell": {"a": 7.059, "b": 7.776, "c": 9.65, "alpha": 109.05, "beta": 88.63, "gamma": 100.98}, "sites": [["C", "2i", 0.0037, 0.3493, 0.2126], ["C", "2i", 0.0009, 0.7742, 0.0528], ["C", "2i", 0.0849, 0.6759, 0.9217], ["C", "2i", 0.1687, 0.1599, 0.9605], ["C", "2i", 0.1685, 0.2817, 0.2256], ["C", "2i", 0.1928, 0.8801, 0.4917], ["C", "2i", 0.2392, 0.7476, 0.1915], ["C", "2i", 0.2484, 0.1841, 0.0952], ["C", "2i", 0.2495, 0.3098, 0.3651], ["C", "2i", 0.2571, 0.6096, 0.942], ["H", "2i", 0.0479, 0.7985, 0.4611], ["H", "2i", 0.1965, 0.0249, 0.5048], ["H", "2i", 0.2441, 0.8697, 0.5935], ["H", "2i", 0.3019, 0.4633, 0.7261], ["H", "2i", 0.4592, 0.4568, 0.861], ["N", "2i", 0.0778, 0.8097, 0.1882], ["N", "2i", 0.3084, 0.3355, 0.4824], ["N", "2i", 0.3307, 0.6498, 0.0774], ["N", "2i", 0.3473, 0.5069, 0.8326], ["S", "2i", 0.3581, 0.7847, 0.3574], ["F", "2i", 0.071, 0.5593, 0.6629], ["F", "2i", 0.2487, 0.0655, 0.8403], ["F", "2i", 0.4005, 0.1107, 0.1044]], "relaxed_in": "r²SCAN+rVV10", "starting_structure": "a measured one from the Crystallography Open Database"}, "ground_state": {"method": "r²SCAN+rVV10", "program": "dft", "energy_above_hull_meV_per_atom": 296, "magnetic_order": "none"}, "notes_on_the_results": {"notes": ["The remaining notes are on the crystal's structure and ground state.", "Its volume ends 8% smaller than in the measured structure from which it began. The calculation leaves out thermal and zero-point expansion."], "on_the_method": {"known_error": "We have no test on crystals of molecules or on bands as narrow as its electrons' and holes', whose masses depend strongly on the functional, and whose real carriers often hop as small polarons."}}, "run_times": {"this_property": ["r²SCAN+rVV10 single point with band energies, 6 runs (46 atoms, 24 k-points): from 4 s (bands at 1 k-point) to 45 s (bands at 320 k-points) on 16 vCPUs (AMD EPYC), summing to 2.6 min.", "BoltzTraP2, band interpolation and Boltzmann transport (46 atoms, 5 bands, 381 irreducible k-points): 5 s on 4 vCPUs (AMD EPYC).", "Together these used 42 vCPU-minutes."]}}